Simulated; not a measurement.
{"material": "A free film of polar orthorhombic (Pca2₁) HfO2 with (001) faces, 6 layers of cations thick, in a 1×2 cell, at its crystal's own lattice, with 2 × (OH⁻ added on the polarisation's positive face and H⁺ added on its negative one) in the cell, doped with 1 × (2 Sm for Hf and 1 O vacancy) in the cell", "series": ["A free film of polar orthorhombic (Pca2₁) HfO2 with (001) faces, 6 layers of cations thick, in a 1×2 cell, at its crystal's own lattice, with 2 × (OH⁻ added on the polarisation's positive face and H⁺ added on its negative one) in the cell, doped with 1 × (a dopant's neutral group) in the cell. What changes is the dopant.", "A free film of HfO2, 6 layers of cations thick, with 4 in each, at its crystal's own lattice, doped with 1 × (2 Sm for Hf and 1 O vacancy) in the cell. What changes is the phase and its face.", "A free film of a compound in the phase polar orthorhombic (Pca2₁) with (001) faces, 6 layers of cations thick, in a 1×2 cell, at its crystal's own lattice, with 2 × (OH⁻ added on the polarisation's positive face and H⁺ added on its negative one) in the cell, doped with 1 × (2 Sm for the host's cation and 1 O vacancy) in the cell. What changes is the compound."], "method": "Plane-wave PAW DFT in VASP 6.6.1, with static nuclei and a 600 eV cutoff, on a neutral periodic film of Hf22Sm2O49H4 with 14 Å of vacuum and a dipole correction. It was cut from the crystal's r²SCAN+rVV10 structure (indexed on a cell of 5.225, 5.015 and 5.038 Å at 90.0°, 90.0° and 90.0°), with a face of 5.015 × 10.449 Å at 90.0°. The 4f shell of Sm is held in the core. Energies are on a 2×1 k-mesh that is shifted off Γ. Levels are on a 2×1 one with Γ, which can miss a band's edge, and so are HSE06's energies, as differences from r²SCAN+rVV10's. One-shot HSE06 is HSE06's energy and levels on r²SCAN+rVV10's orbitals, without self-consistency. There is no vibrational energy, substrate or electrode. The cell has 24 cation sites, 4 in each layer, so the dopants aren't dilute. At each depth the learned potential PET-MAD, with an electrostatic term of ours, searched their sites and surroundings, from the undoped film's r²SCAN+rVV10 structure. The dopants stay in the named layers of cations, or for an anion beside them, and anything that only balances their charge may lie about a layer further. The middle is only 2 layers under a face's, so it isn't the bulk. It is both central layers, which dopants may share, so the sign of the vacuum's step there can depend on which the search took. The faces' water and hydroxyls start as in the undoped film. Their protons may move, and their O may be replaced or taken, but they weren't otherwise searched again. A vacancy is the undoped film's site that ends empty, so one at an adsorbed water's or hydroxyl's place means that this has filled the vacancy in the lattice. r²SCAN+rVV10 relaxed the lowest few, with every atom free and steps from PET-MAD, and the other functionals' values are single points on the lowest that keeps the phase, or failing that the lowest. For the solution energy the undoped film takes up 2 cations of bixbyite Sm2O3 and gives off 2 cations of monoclinic HfO2. By our own mark, a doped film keeps its phase if the bonds of the half of its cations that lie furthest from the dopants are, as vectors, within 0.16 Å of the undoped film's on average.", "known_errors": ["r²SCAN+rVV10's segregation energies, against 4 estimated from annealed surfaces (Y in ZrO2 and Al2O3, Ca in MgO and Mg in Al2O3): 143% off on average (our mark is 50%), and 3 are too large in size; 4 of 4 have the right sign. This missed our marks. Their trends across dopants, and the solution energies, are unchecked.", "The crystals' ionisation energies in HSE06, one-shot or self-consistent, against 9 from photoemission on oxides and GaN: 7% off on average (our mark is 10%), and 3 are too large in size; the changes between them are 71% off (mark 50%), and 24 of 27 go the right way. This missed our marks.", "A search with twice the effort, from another seed, found a lower form, by over 0.05 eV a cell, in 3 of 35 of the dopants' depths that keep their phase. The largest gain was 1.05 eV a cell, or 70% of their mean solution energy.", "With hydrogen on the faces, the levels depend on which of several nearly tied arrangements is lowest. In 33 of our first 94 watered films with several forms, those within 0.1 eV of each other differed by over 0.5 eV in the vacuum's step, and by up to 1.9 eV, or 30% of an ionisation energy.", "In PBEsol, Quantum ESPRESSO's energies for each area differ from VASP's by 1.1% on average, in 82 of our bare films.", "On average over the 348 of our bare HfO2 films that had both, one-shot HSE06 differs from self-consistent HSE06 by 0.3% in the energy for each area, +0.05 eV (+0.6%) in the ionisation energy and +0.13 eV (+2.5%) in the gap.", "Another code, our DFT code, with its own PAW files, puts the polar, antipolar and tetragonal crystals' r²SCAN+rVV10 energies over the monoclinic's within 2.1 meV per cation of VASP's, and within 3.5%.", "A dopant's own empty level may be further off. One-shot gaps are wider than self-consistent ones by 10% in TiO2, 32% in CeO2, and within 5% of them in our other compounds that had both.", "A doped film often has several nearly tied forms, and which is lowest can change the vacuum's step by 1 eV, or as much as its whole size."], "doubts": ["Some of these results are doubtful; see the notes after them."], "thickness_at_the_crystal's_density_nm": 1.51, "the_polarisation's_positive_face": "bottom", "segregation_energy_eV_per_Sm": {"about": "The film's energy with the dopants there, over that with them in its middle.", "in the top layer": {"r²SCAN+rVV10": -0.551, "r²SCAN": -0.494, "PBEsol": -0.423, "LDA": -0.479, "one-shot HSE06": -0.429, "methods_agree_on_the_sign": "yes"}, "in the bottom layer": {"r²SCAN+rVV10": -0.511, "r²SCAN": -0.465, "PBEsol": -0.353, "LDA": -0.358, "one-shot HSE06": -0.346, "methods_agree_on_the_sign": "yes"}}, "about_the_edges": "Against the vacuum beside each face. The film's own edges are its last filled and first empty levels, wherever in the film they lie.", "the_undoped_film's_own_edges_eV": {"r²SCAN+rVV10": {"top": {"ionisation_energy": 5.83, "electron_affinity": 1.64}, "bottom": {"ionisation_energy": 6.91, "electron_affinity": 2.72}, "gap": 4.19}, "one-shot HSE06": {"top": {"ionisation_energy": 6.58, "electron_affinity": 1.32}, "bottom": {"ionisation_energy": 7.66, "electron_affinity": 2.4}, "gap": 5.26}}, "about_the_sites": "Coordinations are Hoppe's effective ones, with their weighted bond lengths, and charges are Bader's. A vacancy's place is the undoped film's O site that is left over when the others are paired with the doped film's anions. Those often move so that two or more sites share the vacancy, and another of them, a few Å away, could then as well have been given.", "with_the_dopants": {"in the top layer": {"search": "PET-MAD relaxed 1269 starts, of which 0 left the phase, and r²SCAN+rVV10 relaxed 4. Of PET-MAD's starts, 21 came from the forms that like dopants or hosts take. The others ended +0.12, +0.24 and +0.35 eV from this one.", "r²SCAN+rVV10_change_in_the_bonds_far_from_them_A": 0.01, "that_change_in_each_layer_from_the_top_A": [0.54, 0.34, 0.07, 0.02, 0.01, 0.0], "solution_energy_eV_per_Sm": {"r²SCAN+rVV10": -0.612, "r²SCAN": -0.562, "PBEsol": -0.546, "LDA": -0.655, "one-shot HSE06": -0.545, "methods_agree_on_the_sign": "yes"}, "change_from_the_undoped_film_in_the_top's_vacuum_over_the_bottom's_eV": {"r²SCAN+rVV10": 0.78, "r²SCAN": 0.78, "PBEsol": 0.76, "LDA": 0.78}, "the_film's_own_edges_eV": {"r²SCAN+rVV10": {"top": {"ionisation_energy": 6.56, "electron_affinity": 2.15}, "bottom": {"ionisation_energy": 6.86, "electron_affinity": 2.44}, "gap": 4.41}, "one-shot HSE06": {"top": {"ionisation_energy": 7.32, "electron_affinity": 1.81}, "bottom": {"ionisation_energy": 7.62, "electron_affinity": 2.11}, "gap": 5.5}}, "r²SCAN+rVV10_sites": [{"what": "Sm", "depth_under_the_top_layer_A": -0.17, "coordination": 4.9, "bond_A": 2.298, "bader_charge_e": 2.12}, {"what": "Sm", "depth_under_the_top_layer_A": -0.15, "distances_to_those_before_A": [3.52], "coordination": 5.8, "bond_A": 2.331, "bader_charge_e": 2.17}, {"what": "O vacancy", "depth_under_the_top_layer_A": 1.32, "distances_to_those_before_A": [2.23, 4.3]}]}, "in the middle": {"search": "PET-MAD relaxed 1146 starts, of which 331 left the phase, and r²SCAN+rVV10 relaxed 3. Of PET-MAD's starts, 15 came from the forms that like dopants or hosts take. The others ended -0.37 (out of the phase) and +0.00 eV from this one.", "r²SCAN+rVV10_change_in_the_bonds_far_from_them_A": 0.15, "that_change_in_each_layer_from_the_top_A": [0.49, 0.52, 0.39, 0.18, 0.05, 0.03], "solution_energy_eV_per_Sm": {"r²SCAN+rVV10": -0.061, "r²SCAN": -0.068, "PBEsol": -0.123, "LDA": -0.177, "one-shot HSE06": -0.116, "methods_agree_on_the_sign": "yes"}, "change_from_the_undoped_film_in_the_top's_vacuum_over_the_bottom's_eV": {"r²SCAN+rVV10": 1.46, "r²SCAN": 1.46, "PBEsol": 1.38, "LDA": 1.39}, "the_film's_own_edges_eV": {"r²SCAN+rVV10": {"top": {"ionisation_energy": 7.0, "electron_affinity": 2.75}, "bottom": {"ionisation_energy": 6.62, "electron_affinity": 2.36}, "gap": 4.25}, "one-shot HSE06": {"top": {"ionisation_energy": 7.76, "electron_affinity": 2.38}, "bottom": {"ionisation_energy": 7.38, "electron_affinity": 1.99}, "gap": 5.39}}, "r²SCAN+rVV10_sites": [{"what": "Sm", "depth_under_the_top_layer_A": 5.16, "coordination": 6.0, "bond_A": 2.303, "bader_charge_e": 2.11}, {"what": "Sm", "depth_under_the_top_layer_A": 4.97, "distances_to_those_before_A": [3.48], "coordination": 5.8, "bond_A": 2.3, "bader_charge_e": 2.13}, {"what": "O vacancy", "depth_under_the_top_layer_A": 3.46, "distances_to_those_before_A": [3.18, 1.86]}]}, "in the bottom layer": {"search": "PET-MAD relaxed 1327 starts, of which 0 left the phase, and r²SCAN+rVV10 relaxed 5. Of PET-MAD's starts, 15 came from the forms that like dopants or hosts take. The others ended +0.00, +0.36, +0.47 and +0.50 eV from this one.", "r²SCAN+rVV10_change_in_the_bonds_far_from_them_A": 0.02, "that_change_in_each_layer_from_the_top_A": [0.01, 0.01, 0.03, 0.07, 0.24, 0.66], "solution_energy_eV_per_Sm": {"r²SCAN+rVV10": -0.571, "r²SCAN": -0.533, "PBEsol": -0.476, "LDA": -0.535, "one-shot HSE06": -0.462, "methods_agree_on_the_sign": "yes"}, "change_from_the_undoped_film_in_the_top's_vacuum_over_the_bottom's_eV": {"r²SCAN+rVV10": 0.31, "r²SCAN": 0.31, "PBEsol": 0.31, "LDA": 0.34}, "the_film's_own_edges_eV": {"r²SCAN+rVV10": {"top": {"ionisation_energy": 5.45, "electron_affinity": 1.65}, "bottom": {"ionisation_energy": 6.22, "electron_affinity": 2.42}, "gap": 3.8}, "one-shot HSE06": {"top": {"ionisation_energy": 6.23, "electron_affinity": 1.33}, "bottom": {"ionisation_energy": 6.99, "electron_affinity": 2.1}, "gap": 4.9}}, "r²SCAN+rVV10_sites": [{"what": "Sm", "depth_under_the_top_layer_A": 12.6, "coordination": 5.7, "bond_A": 2.345, "bader_charge_e": 2.16}, {"what": "Sm", "depth_under_the_top_layer_A": 12.78, "distances_to_those_before_A": [3.59], "coordination": 6.4, "bond_A": 2.404, "bader_charge_e": 2.18}, {"what": "O vacancy", "depth_under_the_top_layer_A": 13.86, "distances_to_those_before_A": [2.36, 4.33]}]}}, "r²SCAN+rVV10_structure_with_the_dopants_in_the_top_layer": {"cell_A": [[5.015, 0.0, 0.0], [0.0, 10.449, 0.0], [0.0, 0.0, 30.5]], "fractional_positions": {"H": "0.5747 0.4397 0.7710; 0.3200 0.0441 0.7561; 0.6828 0.4560 0.2419; 0.2972 0.1841 0.2290", "O": "0.4553 0.1104 0.7529; 0.6144 0.3991 0.7435; 0.5043 0.6584 0.7334; 0.1353 0.9173 0.7174; 0.9010 0.1791 0.6782; 0.0699 0.4509 0.6769; 0.9174 0.6939 0.6724; 0.5499 0.3753 0.6561; 0.4337 0.1143 0.6545; 0.5147 0.8640 0.6541; 0.4577 0.6179 0.6501; 0.9297 0.0614 0.5938; 0.0703 0.3108 0.5933; 0.0818 0.8178 0.5932; 0.9235 0.5660 0.5910; 0.5383 0.3811 0.5733; 0.4701 0.1314 0.5717; 0.5528 0.8812 0.5704; 0.4561 0.6315 0.5702; 0.0809 0.4377 0.5111; 0.0868 0.9372 0.5101; 0.9278 0.1866 0.5100; 0.9262 0.6863 0.5093; 0.5455 0.3687 0.4904; 0.4596 0.1189 0.4899; 0.4622 0.6205 0.4883; 0.5507 0.8698 0.4882; 0.0812 0.3134 0.4311; 0.9213 0.0614 0.4288; 0.0950 0.8098 0.4285; 0.9185 0.5615 0.4280; 0.5388 0.3818 0.4086; 0.4546 0.1287 0.4079; 0.4596 0.6309 0.4049; 0.5575 0.8801 0.4042; 0.8922 0.2016 0.3534; 0.0880 0.9378 0.3509; 0.9302 0.6888 0.3492; 0.0764 0.4432 0.3491; 0.4264 0.1279 0.3270; 0.5291 0.3702 0.3266; 0.5452 0.8758 0.3188; 0.4646 0.6223 0.3182; 0.8638 0.0577 0.2842; 0.0509 0.3073 0.2711; 0.1113 0.8232 0.2664; 0.9216 0.5722 0.2639; 0.5309 0.3967 0.2435; 0.4210 0.1235 0.2418", "Sm": "0.7214 0.0024 0.7046; 0.2812 0.2651 0.7040", "Hf": "0.2720 0.7531 0.6941; 0.7094 0.5266 0.6934; 0.7330 0.2295 0.6181; 0.2581 0.4792 0.6139; 0.7316 0.7337 0.6110; 0.2909 0.9893 0.6093; 0.2720 0.2681 0.5314; 0.7280 0.5154 0.5311; 0.7423 0.0182 0.5298; 0.2721 0.7660 0.5296; 0.2641 0.4848 0.4496; 0.7317 0.2308 0.4486; 0.7422 0.7340 0.4475; 0.2725 0.9825 0.4475; 0.2558 0.2674 0.3693; 0.7162 0.5129 0.3665; 0.2939 0.7705 0.3646; 0.7324 0.0246 0.3633; 0.7990 0.7353 0.2907; 0.2284 0.9958 0.2871; 0.2301 0.4691 0.2859; 0.6956 0.2345 0.2843"}}, "notes_on_the_results": {"doubts": ["The film with the dopants in the middle is only metastable. Another, in which the bonds far from them change by 0.41 Å, lies 0.37 eV a cell lower in r²SCAN+rVV10. No barrier towards the lower film was calculated, so this one may only rest on a shoulder on the way there.", "With the host's own atoms put back, the film with the dopants in the bottom layer relaxes in PET-MAD to 1.26 eV over the undoped film, so its values probably include a lasting rearrangement of the host or its protons.", "With the dopants in the middle, the bonds of a face's layer change by 0.49 Å, though the film passes our mark, so the values that count from it include that rearrangement.", "The undoped film may have such a lower form too, whether or not its own record has found one, so this doesn't show that the dopants cause it."]}, "run_times": ["a crystal's r²SCAN+rVV10 relaxation in VASP, with steps from PET-MAD (12 atoms): 430 s on 8 vCPUs (AMD EPYC).", "a search of the faces with the learned potential PET-MAD, 4 runs (36 to 78 atoms): 380 to 760 s each on 16 vCPUs (AMD EPYC, Intel Xeon).", "a film's r²SCAN+rVV10 relaxation in VASP, with steps from PET-MAD, 22 runs (77 to 78 atoms): 706 to 2,350 s each on 16 vCPUs (AMD EPYC, Intel Xeon).", "a search of the dopants' sites with the learned potential PET-MAD, 16 runs (77 atoms): 323 to 1,099 s each on 32 vCPUs (AMD EPYC, Intel Xeon).", "a search of the dopants' sites with the learned potential PET-MAD, 11 runs (77 atoms): 57 to 122 s each on 8 vCPUs (AMD EPYC, Intel Xeon).", "a film's single points in VASP, in r²SCAN+rVV10, r²SCAN, PBEsol and the LDA, with Bader's charges by critic2, 4 runs (77 to 78 atoms): 1,550 to 1,739 s each on 16 vCPUs (AMD EPYC, Intel Xeon).", "a film's one-shot HSE06 single point in VASP, after one in r²SCAN+rVV10, 4 runs (77 to 78 atoms): 552 to 1,275 s each on 32 vCPUs (AMD EPYC, Intel Xeon).", "a crystal's single points in VASP, in r²SCAN+rVV10, r²SCAN, PBEsol and the LDA, with Bader's charges by critic2 (24 atoms): 327 s on 8 vCPUs (AMD EPYC).", "a crystal's one-shot HSE06 single point in VASP, after one in r²SCAN+rVV10, 2 runs (12 to 24 atoms): 135 to 200 s each on 8 vCPUs (AMD EPYC).", "a crystal's r²SCAN+rVV10 relaxation in VASP, with steps from PET-MAD (40 atoms): 1,708 s on 32 vCPUs (AMD EPYC).", "a crystal's single points in VASP, in r²SCAN+rVV10, r²SCAN, PBEsol and the LDA, with Bader's charges by critic2 (40 atoms): 703 s on 32 vCPUs (Intel Xeon).", "a crystal's one-shot HSE06 single point in VASP, after one in r²SCAN+rVV10 (40 atoms): 706 s on 16 vCPUs (Intel Xeon).", "a crystal's r²SCAN+rVV10 relaxation in VASP, with steps from PET-MAD (12 atoms): 473 s on 16 vCPUs (AMD EPYC).", "a crystal's single points in VASP, in r²SCAN+rVV10, r²SCAN, PBEsol and the LDA, with Bader's charges by critic2 (12 atoms): 176 s on 16 vCPUs (AMD EPYC)."]}